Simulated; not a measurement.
{"formula": "Mg2Pd5Al", "space_group": "Pbam", "property": "Bader charges", "method": {"name": "r²SCAN, with Bader's analysis of the density", "program": "our DFT code", "known_error": "In our tests on over 100 crystals, our DFT code's and VASP's mean charges of an element differed by 0.01 e in the median, and by about 0.3 e at most, in perchlorates, where our DFT code's match a calculation with all the electrons."}, "notes": ["Sites are numbered by element in the order of the structure's list, and are given only where an element's atoms differ by 0.05 e or more.", "A Bader charge is not an oxidation state: in a salt it's usually smaller, and in an alloy it also counts how the atoms share the space.", "Our own script averages the atoms' charges, and gives any maximum of the density on a bond between two like atoms of a non-metal or metalloid to those atoms.", "Electrons between the atoms, as in an electride, count as an atom's unless the density has a maximum there."], "structure": {"cell": {"a": 5.441, "b": 10.603, "c": 4.13}, "sites": [["Mg", "4g", 0.1677, 0.1401, 0], ["Pd", "2b", 0, 0, 0.5], ["Pd", "4g", 0.1795, 0.3942, 0], ["Pd", "4h", 0.0857, 0.7377, 0.5], ["Al", "2d", 0, 0.5, 0.5]], "relaxed_in": "r²SCAN", "starting_structure": "a calculated one from the Alexandria database"}, "values": {"mean_charges_e": {"Mg": 1.61, "Pd": -1.01, "Al": 1.82}, "charges_of_unlike_sites_e": {"Pd1": -0.96, "Pd2": -1.16, "Pd3": -0.88}, "mean_basin_volumes_Å3": {"Mg": 5.2, "Pd": 20.4, "Al": 6.7}}, "ground_state": {"method": "r²SCAN", "program": "our DFT code", "energy_above_hull_meV_per_atom": 0, "magnetic_order": "none"}, "run_times": {"this_property": ["Our DFT code, r²SCAN single point with Bader charges (16 atoms, 378 k-points): 24 s on 16 vCPUs (AMD EPYC)."]}}